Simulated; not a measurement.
{"formula": "LiGaS2", "space_group": "Pna2_1", "property": "piezoelectric response", "method": {"name": "r²SCAN, from the Berry phases and stresses of strained cells, the Born charges and the vibrations at Γ, at 0 K", "program": "dft", "known_error": "In our tests of r²SCAN on three crystals like wurtzite, d₃₃ was 2 to 20% from the measured one, and a soft crystal's coefficients, or those whose electrons' and atoms' parts largely cancel, can be much further off."}, "notes": ["The coefficients are the independent ones of one domain, in Voigt's notation, with x along a and y in the plane of a and b. e is for a held strain, and d for a free crystal. Both change sign in the inverted crystal.", "The remaining notes are on the crystal's structure and ground state.", "The gap in r²SCAN is typically 20 to 30% too narrow, by our tests."], "values": {"largest_longitudinal_e_C_per_m2": 0.24, "largest_longitudinal_d_pC_per_N": 3.9, "largest_shear_d_pC_per_N": 7.3, "size_of_hydrostatic_d_pC_per_N": 0.6, "largest_longitudinal_g_mV_m_per_N": 57.0, "largest_thickness_coupling_k2_percent": 0.9, "largest_shear_thickness_coupling_k2_percent": 1.7, "largest_clamped_film_e31f_C_per_m2": 0.24, "largest_harvesting_figure_GPa": 0.89, "e_C_per_m2": {"e15": -0.14, "e24": -0.09, "e31": -0.12, "e32": -0.17, "e33": 0.24}, "d_pC_per_N": {"d15": -7.3, "d24": -3.6, "d31": -1.1, "d32": -3.4, "d33": 3.9}, "elastic_constants_GPa": {"C11": 84.1, "C12": 37.5, "C13": 25.1, "C22": 70.3, "C23": 27.8, "C33": 92.2, "C44": 24.9, "C55": 19.3, "C66": 27.1}}, "structure": {"cell": {"a": 6.532, "b": 7.87, "c": 6.244}, "sites": [["Li", "4a", 0.0854, 0.1224, 0], ["Ga", "4a", 0.0734, 0.626, 0.0037], ["S", "4a", 0.0663, 0.6163, 0.3699], ["S", "4a", 0.0944, 0.1363, 0.3892]], "relaxed_in": "r²SCAN", "starting_structure": "a measured one from the Crystallography Open Database"}, "ground_state": {"method": "r²SCAN", "program": "dft", "energy_above_hull_meV_per_atom": 0, "magnetic_order": "none"}, "notes_on_the_results": {"notes": ["The longitudinal e is largest in size along c, at +0.24 C/m². Of that, −0.53 comes from the electrons with the atoms held, and +0.77 from the atoms' shifts, to which the vibration at 350 cm⁻¹ (64% Li and 31% S, by kinetic energy) gives +0.40.", "A plate's most nearly longitudinal thickness vibration has a coupling k² of up to 0.9%, with the plate's normal along c. Along it, the static permittivity with the cell held is 7.5, and the stiffness against stretching is 92 GPa. A shear thickness vibration's k² is up to 1.7%, with the normal along (x, y, z) = (0.00, 0.56, 0.83). Its motion is along (x, y, z) = (0.00, 0.88, −0.47), with an e of 0.17 C/m² in size and a stiffness at zero field of 25.9 GPa. The static permittivity along that normal is 7.3.", "In a film that its substrate holds in the plane, the transverse coefficient e₃₁,f, which is the charge on its faces for a stretch in the plane, is up to 0.24 C/m² in size, with the film's normal along c. With that normal, e₃₁,f is −0.24 C/m² for a stretch along (x, y, z) = (0.00, 1.00, 0.00), against −0.19 for one across that. Of the −0.24, +0.46 comes from the electrons with the atoms held, and −0.70 from the atoms' shifts, to which the vibration at 354 cm⁻¹ (46% S, 44% Li and 10% Ga, by kinetic energy) gives −0.36. The harvesting figure e₃₁,f²/ε is up to 0.89 GPa, with the normal along c, where the film's relative permittivity is 7.6.", "In size, the largest longitudinal d is 3.9 pC/N, along c. The largest voltage coefficient g of a plate with electrodes on its faces, which is d over the free crystal's permittivity, both along its normal, is 57.0 mV m/N, along c. The largest shear coefficient of any cut is 7.3 pC/N in size, with the field along a, and the shear in a plane that contains the field. The hydrostatic coefficient, which is the polarisation that an equal pressure on all sides gives, is 0.6 pC/N in size. For a field along the polar axis, in whichever sense gives the larger result, the least of the three principal strain coefficients is −3.4 pC/N."]}, "run_times": {"this_property": ["r²SCAN DFPT Γ-point phonons, permittivity and Born charges with their ground state (16 atoms, 36 k-points, further k-points of its own for the field's response): 33 s on 16 vCPUs (AMD EPYC).", "r²SCAN single point with Berry-phase polarisation, 7 runs (16 atoms, 4×4×4 k-mesh): 19 to 27 s each on 4 vCPUs (AMD EPYC), summing to 2.7 min.", "Together these used 20 vCPU-minutes."]}}